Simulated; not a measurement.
{"formula": "Ag2Te2S5", "space_group": "Ima2", "property": "band gap under pressure", "method": {"name": "r²SCAN+rVV10, from cells of slightly less and more volume with the shape and atoms relaxed, at 0 K", "program": "dft", "known_error": "In our tests of r²SCAN on nine mostly stiff crystals without moments, the gap's dE/d ln V was on average 1.0 eV from the measured one and its dE/dP 7 meV per GPa, though a soft crystal's error per GPa can be many times that."}, "notes": ["The slopes leave out spin–orbit coupling, which can change them.", "The remaining notes are on the crystal's structure and ground state.", "r²SCAN+rVV10 puts Cu's and Ag's filled d levels too high, so such a compound's gap is typically 0.6 to 1.1 eV too narrow, and can close."], "caution": "Some of these results are doubtful; see the notes after them.", "values": {"gap_slope_with_pressure_meV_per_GPa": -15.0, "gap_slope_with_log_volume_eV": 0.4, "least_direct_gap_slope_with_log_volume_eV": null, "hydrostatic_bulk_modulus_GPa": 26.9}, "structure": {"cell": {"a": 16.761, "b": 6.678, "c": 7.923}, "sites": [["Ag", "8c", 0.1334, 0.0619, 0], ["Te", "4a", 0, 0, 0.4914], ["Te", "4b", 0.25, 0.5546, 0.959], ["S", "4b", 0.25, 0.2397, 0.62], ["S", "8c", 0.0565, 0.2237, 0.3007], ["S", "8c", 0.1406, 0.7147, 0.1009]], "relaxed_in": "r²SCAN+rVV10", "starting_structure": "a calculated one from the Alexandria database"}, "ground_state": {"method": "r²SCAN+rVV10", "program": "dft", "energy_above_hull_meV_per_atom": 60, "band_gap_eV": 0.54, "band_gap_with_spin_orbit_eV": 0.51, "magnetic_order": "none"}, "notes_on_the_results": {"notes": ["With 2% less and more volume (steps of 0.02 in ln V), and the shape and atoms relaxed, the pressure changes by +0.57 and −0.50 GPa, which is a bulk modulus of 26.9 GPa. Each 1% of volume changes a by 0.23%, b by 0.11% and c by 0.66%.", "The r²SCAN+rVV10 gap changes by −7 meV when squeezed and by +9 meV when stretched, so dE/d ln V is 0.40 eV and dE/dP is −15.0 meV per GPa.", "The least direct gap changes by −16 meV when squeezed and by +7 meV when stretched. Those make no single slope. The squeezed side alone gives a dE/d ln V of 0.81 eV and the stretched side 0.35, and neither counts as a result.", "A slope of under 1 eV in the volume is within the method's error, so even its sign is unsure."]}, "run_times": {"this_property": ["r²SCAN+rVV10 relaxation in a fixed cell, 6 runs (18 atoms, 96 k-points): from 18 s (4 steps) to 80 s (7 steps) on 16 vCPUs (AMD EPYC), summing to 3.4 min.", "r²SCAN+rVV10 single point with band energies, 3 runs (18 atoms, 48 k-points, bands at 26 k-points): 14 to 18 s each on 16 vCPUs (AMD EPYC), summing to 48 s.", "Together these used 67 vCPU-minutes."]}}